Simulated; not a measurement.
{"formula": "SrMg2Au2In", "space_group": "P-3m1", "property": "Mössbauer parameters", "of": {"nucleus": "197Au"}, "method": {"name": "r²SCAN", "program": "dft", "known_error": "Those of linear gold(I) were 11 to 38% too small, and those of square-planar gold(III) up to 1.9 mm/s off, most of all where the measured one is near zero."}, "notes": ["Spin–orbit coupling is left out, which can move the gradients at and beside Au and In. In our tests it moved some heavy elements' by next to nothing, and Bi's in Bi₂Se₃ by over half.", "The line was fitted to shifts from −1.47 to +2.45 mm/s, so one outside that range may be further off."], "values": {"sites": {"Au": {"isomer_shift_mm_per_s": null, "quadrupole_splitting_mm_per_s": 0.81, "Vzz_1e21_V_per_m2": 7.66, "asymmetry": 0, "Vzz_axis": "along c (towards a neighbouring Mg)"}}}, "structure": {"cell": {"a": 4.692, "c": 7.374}, "sites": [["Sr", "1a", 0, 0, 0], ["Mg", "2d", "1/3", "2/3", 0.3293], ["Au", "2d", "1/3", "2/3", 0.7185], ["In", "1b", 0, 0, 0.5]], "relaxed_in": "r²SCAN", "starting_structure": "a calculated one from the Alexandria database"}, "ground_state": {"method": "r²SCAN", "program": "dft", "energy_above_hull_meV_per_atom": 69, "magnetic_order": "none"}, "notes_on_the_results": {"notes": ["The parameters are for atoms at rest. Velocities are for the γ ray of 77.3 keV. The splitting has the sign of eQVzz, for the ground level's tabulated quadrupole moment Q of +547 mb (Stone, IAEA, INDC(NDS)-0833, 2021).", "At Au the isomer shift comes out as +6.03 mm/s.", "At Au, a coarser mesh of k-points changes the quadrupole splitting by 0.15 mm/s.", "By Löwdin's projections in the DFT code, Au's d orbitals hold 9.74 electrons, and dxy + dx²−y² − (dxz + dyz)/2 − dz² is −0.03, with z along the axis of Vzz. These counts move charge from anions to cations, so they compare only between sites with like neighbours, and to about 0.03 electron. A positive imbalance makes Vzz more positive, but uneven p orbitals, which aren't counted, often outweigh it.", "The isomer shift is against a source in Pt, from the density at the nucleus by a straight line that is fitted to the measured shifts of 12 sites. It misses those by nearly a fifth of their range, so the shift isn't given as a value."]}, "run_times": {"this_property": ["r²SCAN single point with electric field gradients (6 atoms, 3,300 k-points): 1.7 min on 4 vCPUs (Intel Xeon).", "r²SCAN single point with electric field gradients on a coarser k-mesh as a check (6 atoms, 1,728 k-points): 27 s on 4 vCPUs (Intel Xeon).", "r²SCAN single point (6 atoms, 756 k-points): 19 s on 4 vCPUs (AMD EPYC).", "Together these used 9.8 vCPU-minutes."]}}